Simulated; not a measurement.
{"material": "amorphous Sn₅₂In₃₈Si₁₀ oxide", "nominal_atomic_percent": {"In": 13.52, "O": 64.41, "Si": 3.56, "Sn": 18.51}, "how_its_cells_were_made": "The learned potential PET-MAD-S 1.6 cooled 6 melts of about 103 atoms (starting temperature 3300 to 3800 K) at 73 to 84 K/ps, with its pressure corrected to DFT's, to 45% of their starting temperature, and then to 300 K in a few ps. VASP, in r²SCAN+rVV10 without spin, then relaxed each glass's atoms and volume at 0 K. Springs kept the hot anions from pairing. So fast a quench leaves more disorder than a real glass has, and the composition may really crystallise or unmix.", "cell": "Number 3 of 6. One cell's values scatter about the glass's.", "atoms_in_the_cell": {"In": 14, "O": 67, "Si": 4, "Sn": 19}, "structure": {"method": "A learned potential's quench, last relaxed in r²SCAN+rVV10 by our DFT code.", "cubic_cell_side_angstrom": 11.059, "positions_angstrom": {"In": [[9.63, 2.12, 4.76], [6.94, 4.01, 11.03], [0.93, 1.59, 10.02], [7.49, 6.23, 5.09], [10.39, 10.77, 7.04], [2.54, 0.12, 2.13], [6.84, 4.88, 8.02], [8.42, 1.05, 1.22], [7.04, 1.46, 6.45], [7.03, 3.35, 3.27], [2.26, 6.46, 7.78], [1.93, 9.48, 4.83], [5.66, 8.34, 2.48], [4.44, 7.03, 5.34]], "O": [[9.23, 10.42, 2.43], [5.88, 4.07, 1.72], [8.3, 5.08, 3.61], [7.78, 2.82, 5.06], [0.21, 1.4, 3.7], [4.71, 10.37, 2.39], [5.51, 4.11, 9.6], [10.79, 9.49, 5.07], [4.05, 7.38, 7.38], [1.18, 0.66, 6.56], [8.97, 7.74, 2.55], [5.07, 0.19, 8.28], [3.26, 2.27, 6.25], [5.84, 5.59, 6.23], [5.84, 6.77, 3.77], [8.41, 3.99, 9.34], [5.59, 0.94, 5.13], [2.16, 9.87, 0.27], [10.93, 6.18, 0.84], [2.04, 10.83, 8.99], [5.96, 8.93, 6.18], [3.95, 9.0, 9.59], [10.91, 3.41, 8.95], [8.61, 5.33, 6.78], [3.05, 5.38, 5.32], [10.23, 8.72, 7.67], [1.33, 9.43, 2.62], [6.72, 8.16, 0.67], [10.38, 6.07, 9.15], [7.39, 1.9, 10.5], [2.3, 3.13, 3.59], [5.93, 3.08, 7.19], [3.47, 4.64, 7.69], [6.87, 9.59, 3.71], [2.73, 0.23, 4.18], [11.01, 4.29, 2.9], [8.11, 10.5, 11.01], [1.65, 7.91, 6.11], [8.7, 8.0, 10.3], [5.22, 0.29, 0.1], [8.72, 4.83, 0.85], [3.9, 8.7, 4.15], [4.02, 1.72, 1.95], [0.41, 5.85, 6.82], [0.01, 6.48, 4.13], [3.55, 10.19, 6.51], [6.54, 9.11, 9.17], [8.78, 7.86, 5.35], [9.96, 2.09, 0.04], [3.39, 4.13, 0.53], [10.45, 0.53, 8.98], [2.65, 5.41, 2.62], [6.72, 6.44, 9.49], [10.87, 8.84, 0.37], [0.37, 3.5, 5.53], [9.39, 2.42, 7.07], [9.11, 2.42, 2.6], [5.04, 3.68, 4.15], [2.22, 7.48, 0.96], [1.47, 8.24, 9.25], [2.77, 2.21, 9.17], [6.62, 1.32, 2.25], [0.74, 3.8, 0.37], [2.24, 5.56, 9.77], [7.79, 0.61, 8.22], [1.22, 1.24, 1.03], [8.86, 0.15, 5.54]], "Si": [[7.04, 7.85, 10.12], [5.27, 0.69, 1.66], [2.45, 9.47, 9.76], [1.3, 8.76, 1.16]], "Sn": [[1.39, 4.95, 4.23], [10.73, 7.55, 5.91], [6.55, 0.11, 9.74], [9.05, 2.0, 9.11], [8.83, 9.58, 4.24], [3.96, 3.74, 2.45], [10.56, 7.96, 9.48], [8.86, 8.99, 1.04], [1.86, 5.55, 0.73], [3.17, 0.81, 7.65], [4.48, 3.93, 6.07], [4.87, 9.14, 7.83], [10.15, 4.65, 10.5], [10.28, 4.27, 7.19], [5.11, 10.2, 4.82], [9.72, 5.84, 2.48], [1.73, 1.81, 4.99], [11.06, 2.55, 1.91], [3.57, 4.02, 9.57]]}}, "density": {"method": "The volume that VASP's r²SCAN+rVV10 gave after the learned potential's quench.", "known_error": "It was 4% from the measured density (root mean square) in 45 oxide glasses and dense films.", "g_per_cm3": 6.2}, "thermal_conductivity": {"method": "Calculated by the harmonic theory of Allen and Feldman, in r²SCAN+rVV10 without spin, by our plane-wave PAW DFT code. That relaxed the cell's atoms again at its volume, to 0.003 eV/Å, and found its force constants by perturbation theory, at 500 eV and Γ. They were interpolated to 4×4×4 wavevectors, with the long-ranged forces of the Born charges. A mode's diffusivity sums its couplings to the others by the heat flux, and we gave that sum's delta function a Gaussian's standard deviation of 1 meV, which is four spacings of the lower half of the modes. The modes have Bose–Einstein statistics, and the structure is frozen at every temperature. Anharmonicity, the long free paths of sound waves, any electrons' heat and a film's interfaces are left out.", "known_error": "It usually reads low, and it failed its check on films. For about 55 bulk oxide glasses at room temperature, it gave a median 0.8 of the measured value, and 0.65 to 1.1 for eight in ten. About a quarter of those were measured as diffusivities, which we multiplied by our own heat capacities. For 19 oxide and nitride films the median was 0.8 too, but that range was 0.5 to 1.6, and it predicted the changes between one laboratory's films no better than assuming none. In–Zn and In–Ga–Zn oxides read 0.45 to 0.75, and no oxide of Hf or Zr could be checked. Other temperatures are nearly unchecked, and the cold values can be much lower still, as Si₃N₄'s was at 100 K.", "at_300_k_w_per_m_k": 0.742, "along_x_y_and_z_at_300_k_w_per_m_k": [0.725, 0.701, 0.799], "by_temperature_w_per_m_k": {"100 K": 0.413, "150 K": 0.544, "200 K": 0.635, "250 K": 0.698, "300 K": 0.742, "400 K": 0.795, "500 K": 0.825, "600 K": 0.842}}, "dielectric_response": {"method": "Perturbation theory in r²SCAN+rVV10 by our DFT code, on a shifted 2×2×2 mesh, with the ions' part from the harmonic modes at Γ. One soft mode can dominate that part in a cell.", "known_error": "These weren't themselves checked against measurements. In 356 oxide cells both constants were a median 2% above those of a method in VASP, whose static constant erred by about 25% against measured oxides. That one was 1.6 to 1.8 times too high for five of nine films with much La or Zr, and only 0.4 to 0.6 of the four highest measured constants, those of Nb₂O₅, SrTa₂O₆, LaLuO₃ and a bismuth borate.", "electronic_dielectric_constant": 4.04, "static_dielectric_constant": 13.4, "mean_born_charges_e": {"In": 3.34, "O": -2.05, "Si": 3.4, "Sn": 4.05}}, "run_times": ["r²SCAN+rVV10 relaxation, perturbation theory with a field and Allen–Feldman sums in our DFT code (104 atoms): 777 s on 16 vCPUs (AMD EPYC)."]}